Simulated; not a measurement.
{"formula": "Sc5NbRu6", "space_group": "Immm", "property": "Mössbauer parameters", "of": {"nucleus": "99Ru"}, "method": {"name": "r²SCAN", "program": "dft", "known_error": "In our tests its isomer shifts missed 11 measured ones by 0.06 mm/s on average, of a range of 1.9."}, "notes": ["The parameters are for atoms at rest. Velocities are for the γ ray of 89.4 keV. The coupling is eQVzz, for the excited level's tabulated quadrupole moment Q of +231 mb (Stone, IAEA, INDC(NDS)-0833, 2021). A site's number counts its element's sites in the structure's order.", "The isomer shift is against Ru metal, from the density at the nucleus by a straight line that is fitted to the measured shifts of 11 sites. Four of those are complex ions, which we calculated in salts of our own choice. We haven't compared this nucleus's calculated couplings with measured ones."], "structure": {"cell": {"a": 4.507, "b": 6.381, "c": 13.482}, "sites": [["Sc", "2a", 0, 0, 0], ["Sc", "4i", 0, 0, 0.3313], ["Sc", "4j", 0.5, 0, 0.166], ["Nb", "2d", 0.5, 0, 0.5], ["Ru", "4h", 0, 0.2398, 0.5], ["Ru", "8l", 0, 0.2555, 0.1623]], "relaxed_in": "r²SCAN", "starting_structure": "a calculated one from the Alexandria database"}, "values": {"sites": {"Ru1": {"isomer_shift_mm_per_s": -0.08, "quadrupole_coupling_mm_per_s": 0.03, "Vzz_1e21_V_per_m2": 0.35, "asymmetry": 0.08, "Vzz_axis": "along b"}, "Ru2": {"isomer_shift_mm_per_s": -0.09, "quadrupole_coupling_mm_per_s": 0.07, "Vzz_1e21_V_per_m2": 0.87, "asymmetry": 0.1, "Vzz_axis": "at 12° to its shortest bond (to Nb)"}}, "mean_isomer_shift_mm_per_s": -0.09}, "ground_state": {"method": "r²SCAN", "program": "dft", "energy_above_hull_meV_per_atom": 0, "magnetic_order": "none"}, "notes_on_the_results": {"notes": ["At Ru2, a coarser mesh of k-points changes the quadrupole coupling by 0.01 mm/s.", "By Löwdin's projections, Ru1's d orbitals hold 7.52 electrons, and dxy + dx²−y² − (dxz + dyz)/2 − dz² is 0.00, with z along the axis of Vzz; Ru2's d orbitals hold 7.57 electrons, and dxy + dx²−y² − (dxz + dyz)/2 − dz² is +0.09, with z along the axis of Vzz. These counts move charge from anions to cations, so they compare only between sites with like neighbours, and to about 0.03 electron. A positive imbalance makes Vzz more positive, but uneven p orbitals, which aren't counted, often outweigh it."]}, "run_times": {"this_property": ["r²SCAN single point with electric field gradients, 2 runs (12 atoms): 9 s (480 k-points) and 14 s (960 k-points) on 16 vCPUs (AMD EPYC).", "r²SCAN single point (12 atoms, 480 k-points): 16 s on 16 vCPUs (AMD EPYC).", "Together these used 10 vCPU-minutes."]}}